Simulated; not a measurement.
{"material": "amorphous Ga₃₉Sn₃₉Zn₂₂ oxide", "nominal_atomic_percent": {"Ga": 15.09, "O": 61.32, "Sn": 15.09, "Zn": 8.51}, "how_its_cells_were_made": "The learned potential PET-MAD-S 1.6 cooled 6 melts of about 100 atoms (starting temperature 3300 to 3500 K) at 73 to 78 K/ps, with its pressure corrected to DFT's, to 45% of their starting temperature, and then to 300 K in a few ps. VASP, in r²SCAN+rVV10 without spin, then relaxed each glass's atoms and volume at 0 K. Springs kept the hot anions from pairing. So fast a quench leaves more disorder than a real glass has, and the composition may really crystallise or unmix.", "cell": "Number 4 of 6. One cell's values scatter about the glass's.", "atoms_in_the_cell": {"Ga": 14, "O": 59, "Sn": 15, "Zn": 8}, "structure": {"method": "A learned potential's quench, last relaxed in r²SCAN+rVV10 by our DFT code.", "cubic_cell_side_angstrom": 10.617, "positions_angstrom": {"Ga": [[9.07, 1.35, 3.7], [4.49, 10.29, 6.24], [9.01, 5.32, 5.12], [2.28, 9.43, 1.89], [0.82, 3.7, 3.48], [3.02, 4.74, 7.96], [4.75, 7.48, 1.31], [4.1, 7.88, 4.29], [9.93, 2.65, 6.43], [8.32, 8.98, 9.43], [10.33, 6.76, 0.75], [1.94, 1.7, 8.41], [3.78, 2.85, 5.56], [4.98, 2.34, 8.21]], "O": [[7.68, 5.0, 3.82], [8.35, 2.11, 1.93], [5.34, 3.31, 1.81], [1.21, 8.01, 8.41], [1.36, 5.32, 7.3], [10.44, 6.53, 4.85], [5.25, 0.6, 8.52], [5.77, 3.76, 7.36], [7.51, 3.46, 9.98], [10.53, 0.15, 0.57], [2.66, 10.42, 5.58], [7.52, 10.2, 6.21], [2.59, 7.54, 5.39], [10.43, 2.86, 10.46], [2.1, 9.19, 0.12], [4.64, 8.27, 10.22], [1.06, 9.4, 3.32], [7.44, 5.18, 1.3], [3.24, 2.73, 7.55], [3.94, 8.99, 7.48], [0.25, 1.89, 2.97], [5.11, 9.29, 4.81], [3.62, 4.83, 6.11], [2.44, 3.21, 1.63], [5.05, 6.31, 3.9], [6.44, 7.88, 1.75], [7.74, 2.22, 4.52], [7.56, 5.28, 6.29], [8.27, 2.45, 7.21], [2.22, 2.48, 4.65], [9.46, 4.81, 7.69], [4.91, 0.34, 0.98], [6.4, 5.77, 9.14], [3.67, 6.27, 8.73], [9.02, 10.18, 3.21], [9.48, 7.32, 2.29], [2.1, 4.29, 9.56], [4.68, 3.16, 9.91], [9.7, 5.37, 10.34], [5.64, 7.07, 6.41], [2.17, 5.01, 3.66], [4.36, 5.66, 1.06], [1.51, 10.59, 8.07], [5.1, 3.64, 4.43], [3.56, 8.24, 2.51], [9.47, 10.04, 8.5], [1.53, 6.64, 0.72], [2.47, 0.66, 2.26], [9.75, 8.18, 10.29], [4.97, 1.44, 6.08], [0.5, 2.65, 7.83], [2.42, 1.47, 10.2], [7.52, 10.1, 0.05], [6.69, 8.72, 8.65], [8.09, 7.68, 4.45], [0.08, 9.07, 5.81], [10.27, 1.1, 5.35], [10.36, 3.95, 5.12], [10.35, 4.47, 2.21]], "Sn": [[7.61, 4.23, 8.07], [1.63, 5.78, 5.42], [9.95, 8.46, 4.0], [0.23, 4.37, 8.96], [1.46, 0.65, 4.22], [7.57, 6.67, 2.73], [5.9, 4.57, 0.13], [1.0, 1.74, 1.02], [5.68, 5.23, 5.58], [5.65, 10.05, 10.03], [3.98, 2.04, 0.9], [0.5, 9.59, 9.58], [5.26, 7.36, 8.34], [1.91, 8.95, 6.81], [8.96, 3.79, 0.92]], "Zn": [[6.99, 1.41, 6.09], [4.1, 4.71, 2.99], [2.48, 7.42, 9.8], [6.75, 3.13, 3.19], [9.36, 10.25, 6.61], [6.81, 8.6, 5.55], [8.68, 0.16, 1.33], [2.34, 4.95, 0.78]]}}, "density": {"method": "The volume that VASP's r²SCAN+rVV10 gave after the learned potential's quench.", "known_error": "It was 4% from the measured density (root mean square) in 45 oxide glasses and dense films.", "g_per_cm3": 5.86}, "thermal_conductivity": {"method": "Calculated by the harmonic theory of Allen and Feldman, in r²SCAN+rVV10 without spin, by our plane-wave PAW DFT code. That relaxed the cell's atoms again at its volume, to 0.003 eV/Å, and found its force constants by perturbation theory, at 500 eV and Γ. They were interpolated to 4×4×4 wavevectors, with the long-ranged forces of the Born charges. A mode's diffusivity sums its couplings to the others by the heat flux, and we gave that sum's delta function a Gaussian's standard deviation of 1.1 meV, which is four spacings of the lower half of the modes. The modes have Bose–Einstein statistics, and the structure is frozen at every temperature. Anharmonicity, the long free paths of sound waves, any electrons' heat and a film's interfaces are left out.", "known_error": "It usually reads low, and it failed its check on films. For about 55 bulk oxide glasses at room temperature, it gave a median 0.8 of the measured value, and 0.65 to 1.1 for eight in ten. About a quarter of those were measured as diffusivities, which we multiplied by our own heat capacities. For 19 oxide and nitride films the median was 0.8 too, but that range was 0.5 to 1.6, and it predicted the changes between one laboratory's films no better than assuming none. In–Zn and In–Ga–Zn oxides read 0.45 to 0.75, and no oxide of Hf or Zr could be checked. Other temperatures are nearly unchecked, and the cold values can be much lower still, as Si₃N₄'s was at 100 K.", "at_300_k_w_per_m_k": 0.762, "along_x_y_and_z_at_300_k_w_per_m_k": [0.786, 0.727, 0.773], "by_temperature_w_per_m_k": {"100 K": 0.43, "150 K": 0.562, "200 K": 0.653, "250 K": 0.716, "300 K": 0.762, "400 K": 0.818, "500 K": 0.849, "600 K": 0.868}}, "dielectric_response": {"method": "Perturbation theory in r²SCAN+rVV10 by our DFT code, on a shifted 2×2×2 mesh, with the ions' part from the harmonic modes at Γ. One soft mode can dominate that part in a cell.", "known_error": "These weren't themselves checked against measurements. In 356 oxide cells both constants were a median 2% above those of a method in VASP, whose static constant erred by about 25% against measured oxides. That one was 1.6 to 1.8 times too high for five of nine films with much La or Zr, and only 0.4 to 0.6 of the four highest measured constants, those of Nb₂O₅, SrTa₂O₆, LaLuO₃ and a bismuth borate.", "electronic_dielectric_constant": 3.94, "static_dielectric_constant": 13.9, "mean_born_charges_e": {"Ga": 2.99, "O": -2.03, "Sn": 4.01, "Zn": 2.19}}, "run_times": ["r²SCAN+rVV10 relaxation, perturbation theory with a field and Allen–Feldman sums in our DFT code (96 atoms): 501 s on 16 vCPUs (AMD EPYC)."]}